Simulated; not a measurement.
{"formula": "Ir3Ga2Al", "space_group": "P4/mmm", "property": "Bader charges", "method": {"name": "r²SCAN, with Bader's analysis of the density", "program": "our DFT code", "known_error": "In our tests on over 100 crystals, our DFT code's and VASP's mean charges of an element differed by 0.01 e in the median, and by about 0.3 e at most, in perchlorates, where our DFT code's match a calculation with all the electrons."}, "notes": ["Sites are numbered by element in the order of the structure's list, and are given only where an element's atoms differ by 0.05 e or more.", "A Bader charge is not an oxidation state: in a salt it's usually smaller, and in an alloy it also counts how the atoms share the space.", "Our own script averages the atoms' charges, and gives any maximum of the density on a bond between two like atoms of a non-metal or metalloid to those atoms.", "Electrons between the atoms, as in an electride, count as an atom's unless the density has a maximum there.", "The values leave out spin–orbit coupling."], "values": {"mean_charges_e": {"Ir": -1.35, "Ga": 0.88, "Al": 2.28}, "charges_of_unlike_sites_e": {"Ir1": -0.9, "Ir2": -1.57}, "mean_basin_volumes_Å3": {"Ir": 19.5, "Ga": 9.7, "Al": 4.2}}, "structure": {"cell": {"a": 3.015, "c": 9.051}, "sites": [["Ir", "1a", 0, 0, 0], ["Ir", "2g", 0, 0, 0.3358], ["Ga", "2h", 0.5, 0.5, 0.1676], ["Al", "1d", 0.5, 0.5, 0.5]], "relaxed_in": "r²SCAN", "starting_structure": "a calculated one from the Alexandria database"}, "ground_state": {"method": "r²SCAN", "program": "our DFT code", "energy_above_hull_meV_per_atom": 12, "magnetic_order": "none"}, "run_times": {"this_property": ["Our DFT code, r²SCAN single point with Bader charges (6 atoms, 1,024 k-points): 14 s on 4 vCPUs (AMD EPYC)."]}}